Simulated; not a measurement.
{"material": "amorphous Y₄₁Zr₃₈Hf₂₁ oxide", "nominal_atomic_percent": {"Hf": 7.51, "O": 64.22, "Y": 14.67, "Zr": 13.6}, "how_its_cells_were_made": "The learned potential PET-MAD-S 1.6 cooled 6 melts of about 100 atoms (starting temperature 3900 to 4500 K) at 85 to 300 K/ps, with its pressure corrected to DFT's, to 45% of their starting temperature, and then to 300 K in a few ps. VASP, in r²SCAN+rVV10 without spin, then relaxed each glass's atoms and volume at 0 K. Springs kept the hot anions from pairing. So fast a quench leaves more disorder than a real glass has, and the composition may really crystallise or unmix.", "cell": "Number 5 of 6. One cell's values scatter about the glass's.", "atoms_in_the_cell": {"Hf": 7, "O": 63, "Y": 14, "Zr": 14}, "structure": {"method": "A learned potential's quench, last relaxed in r²SCAN+rVV10 by our DFT code.", "cubic_cell_side_angstrom": 10.803, "positions_angstrom": {"Hf": [[2.22, 2.53, 6.45], [6.88, 5.69, 5.96], [10.73, 10.15, 2.23], [9.85, 8.1, 6.89], [9.02, 6.92, 3.5], [4.71, 1.4, 4.35], [10.58, 4.41, 1.23]], "O": [[10.06, 6.83, 5.2], [7.93, 9.03, 10.31], [7.14, 0.82, 0.09], [2.51, 7.54, 9.08], [6.26, 3.91, 10.17], [8.79, 4.09, 0.31], [7.94, 6.29, 10.24], [5.49, 0.75, 2.38], [2.96, 9.75, 10.61], [6.37, 0.55, 8.17], [4.98, 6.46, 1.37], [5.74, 0.33, 5.66], [3.36, 7.6, 5.35], [0.43, 6.51, 7.35], [9.84, 0.45, 10.0], [8.81, 8.23, 1.99], [7.35, 7.14, 4.6], [8.95, 0.82, 7.29], [8.15, 5.23, 2.82], [3.07, 0.74, 5.92], [5.26, 5.49, 4.81], [2.37, 6.54, 0.64], [0.75, 8.78, 3.57], [7.32, 2.74, 1.79], [0.42, 8.63, 0.89], [10.24, 8.34, 8.99], [0.45, 1.7, 6.39], [2.82, 5.97, 3.17], [5.89, 7.49, 6.78], [6.03, 9.14, 3.51], [5.25, 9.28, 0.71], [3.42, 5.51, 7.39], [0.45, 0.6, 3.89], [1.82, 3.37, 8.27], [3.14, 4.35, 10.32], [4.43, 1.91, 9.74], [1.87, 0.81, 8.7], [9.06, 9.36, 5.13], [3.1, 0.22, 3.49], [1.19, 4.22, 5.62], [8.37, 2.4, 9.23], [3.45, 1.73, 1.38], [0.45, 9.57, 6.66], [10.71, 6.06, 2.53], [5.02, 7.24, 9.27], [9.91, 4.15, 8.03], [9.03, 0.29, 1.94], [6.66, 4.25, 7.52], [6.23, 2.74, 4.52], [8.56, 1.62, 4.83], [9.89, 2.91, 2.46], [3.25, 9.39, 7.43], [8.46, 4.44, 5.34], [5.05, 3.84, 1.79], [8.39, 6.37, 7.38], [1.23, 0.58, 1.4], [10.66, 5.92, 10.57], [3.26, 8.52, 2.29], [0.12, 2.88, 10.62], [1.68, 3.69, 1.86], [3.08, 2.84, 4.35], [8.11, 9.13, 7.56], [4.33, 2.62, 6.96]], "Y": [[3.14, 5.23, 5.17], [1.4, 9.51, 9.0], [7.07, 7.64, 8.76], [2.24, 2.16, 10.39], [10.55, 2.03, 8.48], [7.13, 9.88, 1.65], [7.04, 2.02, 6.59], [2.24, 9.63, 5.26], [4.89, 7.35, 3.48], [6.9, 9.22, 5.53], [4.62, 3.95, 8.65], [6.81, 5.11, 1.11], [4.21, 0.54, 7.9], [1.49, 5.55, 9.08]], "Zr": [[3.78, 10.41, 1.62], [10.3, 5.07, 6.28], [9.95, 0.37, 5.55], [5.56, 2.15, 0.7], [3.89, 7.49, 7.46], [1.79, 1.88, 2.91], [8.09, 3.17, 3.61], [1.5, 7.37, 2.34], [8.16, 4.4, 9.11], [9.59, 7.68, 10.76], [8.06, 10.76, 9.06], [3.4, 4.88, 1.46], [8.96, 1.92, 0.55], [3.86, 7.86, 0.0]]}}, "density": {"method": "The volume that VASP's r²SCAN+rVV10 gave after the learned potential's quench.", "known_error": "It was 4% from the measured density (root mean square) in 45 oxide glasses and dense films.", "g_per_cm3": 6.29}, "thermal_conductivity": {"method": "Calculated by the harmonic theory of Allen and Feldman, in r²SCAN+rVV10 without spin, by our plane-wave PAW DFT code. That relaxed the cell's atoms again at its volume, to 0.003 eV/Å, and found its force constants by perturbation theory, at 500 eV and Γ. They were interpolated to 4×4×4 wavevectors, with the long-ranged forces of the Born charges. A mode's diffusivity sums its couplings to the others by the heat flux, and we gave that sum's delta function a Gaussian's standard deviation of 1.1 meV, which is four spacings of the lower half of the modes. The modes have Bose–Einstein statistics, and the structure is frozen at every temperature. Anharmonicity, the long free paths of sound waves, any electrons' heat and a film's interfaces are left out.", "known_error": "It usually reads low, and it failed its check on films. For about 55 bulk oxide glasses at room temperature, it gave a median 0.8 of the measured value, and 0.65 to 1.1 for eight in ten. About a quarter of those were measured as diffusivities, which we multiplied by our own heat capacities. For 19 oxide and nitride films the median was 0.8 too, but that range was 0.5 to 1.6, and it predicted the changes between one laboratory's films no better than assuming none. In–Zn and In–Ga–Zn oxides read 0.45 to 0.75, and no oxide of Hf or Zr could be checked. Other temperatures are nearly unchecked, and the cold values can be much lower still, as Si₃N₄'s was at 100 K.", "at_300_k_w_per_m_k": 0.962, "along_x_y_and_z_at_300_k_w_per_m_k": [0.959, 0.977, 0.949], "by_temperature_w_per_m_k": {"100 K": 0.463, "150 K": 0.661, "200 K": 0.8, "250 K": 0.896, "300 K": 0.962, "400 K": 1.04, "500 K": 1.08, "600 K": 1.11}}, "dielectric_response": {"method": "Perturbation theory in r²SCAN+rVV10 by our DFT code, on a shifted 2×2×2 mesh, with the ions' part from the harmonic modes at Γ. One soft mode can dominate that part in a cell.", "known_error": "These weren't themselves checked against measurements. In 356 oxide cells both constants were a median 2% above those of a method in VASP, whose static constant erred by about 25% against measured oxides. That one was 1.6 to 1.8 times too high for five of nine films with much La or Zr, and only 0.4 to 0.6 of the four highest measured constants, those of Nb₂O₅, SrTa₂O₆, LaLuO₃ and a bismuth borate.", "electronic_dielectric_constant": 4.4, "static_dielectric_constant": 22.0, "mean_born_charges_e": {"Hf": 5.02, "O": -2.54, "Y": 3.84, "Zr": 5.07}}, "notes_on_the_results": {"remarks": ["2 of the 6 melts showed Bragg peaks at first, and ended amorphous only when cooled again, faster."]}, "run_times": ["r²SCAN+rVV10 relaxation, perturbation theory with a field and Allen–Feldman sums in our DFT code (98 atoms): 583 s on 16 vCPUs (AMD EPYC)."]}